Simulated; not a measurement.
{"film": "amorphous In–Zn oxide (In:Zn = 1:5)", "defect": "one added H", "series": "Added H atoms in amorphous In–Zn oxide (In:Zn = 1:5), from site to site", "method": "Plane-wave PAW DFT in our DFT code, at the one k-point (¼, ¼, ¼) and at the film's own fixed lattice. r²SCAN found the structures, with the middle of a smooth cutoff at 330 eV in the searches and then at 540 eV. HSE06, DD-PBE0 and HISS are single points at those structures, at 510 eV. DD-PBE0 has 1/ε∞ = 0.253 of exact exchange, by the film's calculated ε∞, and HISS is a double range-separated hybrid. An even number of electrons was relaxed without spin, and then tested for a lower magnetic state in r²SCAN, but in the hybrids only at saddles with a narrow gap. \"HSE06, relaxed\" is no single point, but has each structure converged again in HSE06. At each charge DFT relaxed starting structures about the site, and for a full shell that stayed there a learned potential proposed more. The lowest form at the site was taken, which needn't be the lowest in the cell. Where hops were searched, it then settled, step by step, into any lower minimum that it reaches with its electrons kept, either over less than 0.2 eV or, if that minimum is no hop away, by a way no higher than its lowest hop. Values are for the settled form unless they say otherwise. H was searched throughout one sphere, of radius 3.5 Å about an O, so its forms lie at different places. At +1 it's a hydroxyl. At −1 it was searched as H⁻ on metal, and separately as a hydroxyl beside two electrons that metals trap within 4.2 Å of the H, and a level takes the lower of those in each method unless it says otherwise. That second search mostly began by drawing two metals together as the O between them made way. It had no learned potential, hops or settling, so how fast its form arises is unknown, and charge 0 wasn't started from it. A formation energy has the Fermi level at the conduction edge, counts O from ½O₂ and H from ½H₂ at rest, and has Kumagai and Oba's correction for a charge's images. A level (q/q′) is the Fermi level at which those charges tie. Levels are counted from the same method's conduction edge in the perfect cell, with its atoms at rest, so a negative one is in the gap and a positive one in the band. That edge is at Γ, from a 2×2×2 mesh. Electrons that spread over more than a quarter of the atoms are the band's, and give no value. Atoms' shares and charges, lengths and harmonic wavenumbers are r²SCAN's. A free energy adds the ideal gas and three modes for each atom that comes or goes, and no other change in the film's vibrations or edges. To see whether the glass itself had relaxed, each full shell's form was undone, with any missing O put back in the best of up to 25 holes. A form one hop away wasn't, and may include such a gain. It's the end of one of the lowest few hops, and others may end lower. In, Ga and Zn count as bonded to O within 2.65, 2.35 and 2.5 Å, and to H within 2.45, 2.2 and 2.25. A bond to O is broken or made if it passes that by 0.15 Å on both sides. Coordinates are in Å from the O, the vacant site, the H or the middle of two H.", "film's_making": "The film is modelled by 6 cubic, periodic and stoichiometric cells of 150 atoms, with no surface and no hydrogen of their own. A learned potential cooled each from a melt, at 30 K/ps from 1,900 to 700 K, at no pressure. Most compositions were cooled more slowly, but those like this one then tend to crystallise. 2 more of this film's cells were dropped for beginning to crystallise. r²SCAN relaxed the cells to zero pressure, though a cube keeps a shear stress of about 1 GPa, and aged them: it put a vacancy (neutral, and +2) or a proton at each O, or a hydride beside each metal atom, relaxed, undid that and relaxed again, and kept any form that was over 0.04 eV lower with no O–O or metal–metal bond. A wider search can still find lower ones. A sputtered or ALD film isn't made so, and its structure may differ.", "known_errors": "At 34 sites r²SCAN's search was repeated with twice the effort and another seed. Of their 60 forms, 49 kept their energy within 0.05 eV. Seven came out lower, by up to 0.4 eV (about 30% of r²SCAN's gap), and four higher, by up to 0.75. Forms in five compositions were relaxed again in cells eight times as large, in r²SCAN at the lower cutoff and with no new search. Some bare vacancies then gave their electrons to the band, and fell by 0.4 to 1.5 eV (30% of r²SCAN's gap or more), so the small cell can hold forms that a film wouldn't. They were all three neutral ones whose filled level lay within 0.3 eV of the conduction edge, three of 13 from there to 0.7, and seven of nine at +1 within 0.6, but none of 13 deeper forms. With electrons kept at the defect, 39 levels moved by 0.05 eV (root mean square; 4% of that gap), and 81 formation energies by 0.06, but 20 others, in which more than five atoms move over 0.5 Å, by 0.18 (15%). At the same structures, 16 r²SCAN levels differed in VASP by 0.04 eV, and 40 formation energies by 0.07 (root mean squares; 3 and 5% of the gap). From each method's conduction edge, 29 levels lay on average 0.57 eV higher in r²SCAN than in the RPA with G₀W₀'s edge, and 0.40 higher in HSE06 (19 and 14% of G₀W₀'s gap). DD-PBE0's and HISS's differed from the RPA's by 2 and 5% of it (root mean squares), though their gaps are 17% wider. Those tests were made before the hydroxyl was searched at −1. With about twice the starts its energy stayed within 0.05 eV at 17 of 24 sites, fell at six, by up to 0.3 eV (about 25% of r²SCAN's gap), and rose at one, by 0.4. A site then also starts from the whole cell's other minima, which lowered about one in eight, by a median of 0.3 eV and up to 1.2. Others may be missed by as much. In cells eight times as large, 20 forms with two electrons trapped beside one H were relaxed again too. Five of the nine whose filled level lay over r²SCAN's conduction edge or within 0.3 eV of it gave them to the band, but none of 11 deeper ones. With their electrons kept, their levels moved by 0.05 eV (root mean square; 3% of r²SCAN's gap). With the hydroxyl, 13 r²SCAN levels differed in VASP by 0.02 eV (2% of the gap), and 11 lay on average 0.57 eV over the RPA's, HSE06's 0.36 over, DD-PBE0's 0.04 under and HISS's 0.06 over (19, 12, 1 and 2% of G₀W₀'s gap). The correction for images puts its whole charge at the H, which by a model of two point charges lowers its level by about 0.02 eV.", "lab_check": "We found no measured thermodynamic level or formation energy of this defect in an amorphous film, so those and their trends with composition are unchecked. r²SCAN and HSE06 make H a shallow donor in crystalline ZnO, In₂O₃ and β-Ga₂O₃, as H or muonium is observed to be, while DD-PBE0 and HISS put its (+1/−1) level 0.3 eV under β-Ga₂O₃'s conduction edge. In dense amorphous InGaZnO₄ each method makes the lowest H⁺ stabler than the lowest H⁻ up to the conduction edge, in all eight cells, and in HSE06 no neutral atom was stable at any of 58 sites, as measured carriers and muons imply. A hydroxyl beside two trapped electrons, which was searched after that check, is stabler than the cell's lowest H⁺ at the edge in one of them in DD-PBE0 and HISS, and in none in r²SCAN or HSE06. With no bar set, H⁻'s filled level there (at the 50 or so sites where it stood out from the valence band) was on average 27% shallower in HSE06 than a measured state that grows with H but may be OH's, and 3 to 6% deeper in HISS and DD-PBE0. Five of hydrogen's harmonic wavenumbers in crystalline ZnO and In₂O₃ were 5.3% from measured ones in r²SCAN (root mean square, with the stretches' anharmonicity taken out), which just misses our bar of 5%. HSE06's gap of amorphous InGaZnO₄ is 21% under measured ones, and DD-PBE0's and HISS's are 8 to 9% over.", "cell": {"atoms": "In12 Zn60 O78", "side_Å": 12.24, "film's_density_g/cm³": 5.92}, "site": "cell 2, site 79, an O that was chosen at random, apart from its cell's others", "cell's_gap_eV": {"r²SCAN": 0.86, "HSE06": 1.95, "DD-PBE0": 2.67, "HISS": 2.81, "HSE06, relaxed": 1.99}, "calculated_static_permittivity_in_the_correction": 12.1, "charges": [{"charge": "+1", "starting_structures": "50, of which 14 went to another place or bonding", "hydrogen_is": "a hydroxyl", "hydrogen": [{"nearest_O_Å": 1.022, "next_O_Å": 1.54, "between_those_O_Å": 2.55, "nearest_O's_metals": "Zn at 2.00 Å (5 O), Zn at 2.00 Å (4 O), Zn at 2.02 Å (4 O)", "Bader_charge_e": 0.62}], "from_the_chosen_site_Å": 2.82, "film's_change": {"furthest_move": "O by 0.84 Å", "move_over_0.5_Å": "2 O and 2 Zn", "bonds_broken": "1 In–O and 2 Zn–O", "bonds_made": "3 Zn–O"}, "atoms_within_3.5_Å_xyz": "H 0.00 0.00 0.00; O 0.18 0.08 1.00; O -0.03 0.14 -1.54; Zn 1.47 1.27 -1.37; Zn 1.89 -0.91 1.23; Zn 0.06 2.05 1.34; Zn -1.08 -1.20 1.93; Zn -1.63 1.21 -1.49; Zn 0.16 -2.72 -0.46; O -1.55 -2.29 0.29; O -0.84 2.68 -0.34; O 2.81 0.55 -0.11; O 2.10 -2.34 -0.04; Zn -0.17 -1.16 -3.01; Zn -3.25 -1.21 0.11; O -3.28 0.18 -1.16", "H's_wavenumbers_cm⁻¹": [2591, 1245, 1167], "formation_energy_eV": {"r²SCAN": -1.16, "HSE06": -1.05, "DD-PBE0": -0.74, "HISS": -0.81, "HSE06, relaxed": -1.04}, "of_which_the_images'_correction_in_r²SCAN_eV": 0.1, "to_add_for_a_free_energy_eV": {"for its H, against 0.05 bar of H₂": {"100 °C": 0.43}}}, {"charge": "0", "searched_without": "any start from the hydroxyl beside trapped electrons, which with one electron may be a form too, and the lowest", "starting_structures": "2, of which 1 gave electrons to the conduction band", "hydrogen_is": "H on metal", "hydrogen": [{"nearest_O_Å": 2.179, "its_metals": "Zn at 1.64 Å (4 O), Zn at 1.78 Å (3 O)", "Bader_charge_e": -0.21}], "from_the_chosen_site_Å": 2.3, "film's_change": {"furthest_move": "O by 0.18 Å"}, "formation_energy_eV": {"r²SCAN": 1.99, "HSE06": 2.38, "DD-PBE0": 2.39, "HISS": 2.53}}, {"charge": "−1", "searched_as": "H⁻ on metal", "starting_structures": "45, of which 7 gave electrons to the conduction band and 8 went to another place or bonding", "hydrogen_is": "H on metal", "hydrogen": [{"nearest_O_Å": 2.334, "its_metals": "Zn at 1.61 Å (3 O), Zn at 1.70 Å (3 O)", "Bader_charge_e": -0.41}], "from_the_chosen_site_Å": 2.48, "film's_change": {"furthest_move": "O by 0.38 Å"}, "atoms_within_3.5_Å_xyz": "H 0.00 0.00 0.00; Zn -0.96 -0.60 1.15; Zn 0.02 -1.10 -1.30; O 0.70 0.26 2.21; O 0.50 0.62 -2.28; O -2.27 0.10 -0.94; O 1.65 -2.00 -0.45; Zn 0.79 2.10 1.59; Zn 2.01 1.48 -1.35; In 2.29 -0.86 1.45; O -0.78 -2.52 1.52; O 3.16 0.42 -0.07; In -1.55 1.52 -2.34; O 1.55 2.89 -0.07; O -1.20 -2.54 -1.81; O -1.15 2.52 2.01; O -2.62 -0.50 2.15", "H's_wavenumbers_cm⁻¹": [1624, 1150, 725], "highest_filled_Kohn–Sham_level_with_over_8%_on_H,_where_near_or_over_the_valence_edge_eV": {"r²SCAN": -0.51, "HSE06": -1.49, "DD-PBE0": -2.2, "HISS": -2.28, "HSE06, relaxed": -1.54}, "formation_energy_eV": {"r²SCAN": 1.45, "HSE06": 1.26, "DD-PBE0": 0.94, "HISS": 0.82, "HSE06, relaxed": 1.24}, "of_which_the_images'_correction_in_r²SCAN_eV": 0.13, "to_add_for_a_free_energy_eV": {"for its H, against 0.05 bar of H₂": {"100 °C": 0.33, "250 °C": 0.46}}}, {"charge": "−1", "searched_as": "a hydroxyl beside two trapped electrons", "starting_structures": "90, of which 66 gave electrons to the conduction band, 1 trapped their charge elsewhere in the film and 2 went to another place or bonding", "hydrogen_is": "a hydroxyl", "hydrogen": [{"nearest_O_Å": 0.976, "next_O_Å": 1.83, "between_those_O_Å": 2.79, "nearest_O's_metals": "Zn at 1.96 Å (4 O), Zn at 2.03 Å (4 O), In at 2.46 Å (4 O)", "Bader_charge_e": 0.57}], "trapped_electrons": {"of_the_highest_filled_level": "In with 4 O has 19% (and gains 0.61 e), Zn with 3 O has 13% (and gains 0.33 e)", "closest_of_those_metals": "In–Zn at 2.85 Å, against 3.46 in the perfect film"}, "from_the_chosen_site_Å": 2.83, "film's_change": {"furthest_move": "O by 1.36 Å", "move_over_0.5_Å": "1 O and 1 In", "bonds_broken": "1 In–O and 1 Zn–O"}, "atoms_within_3.5_Å_xyz": "H 0.00 0.00 0.00; O -0.06 -0.17 0.96; O 0.26 -0.04 -1.81; Zn 1.91 0.85 -0.91; Zn -1.63 -1.34 1.14; Zn -0.08 -1.96 -1.45; Zn 0.53 1.48 1.98; O -2.47 -0.59 -0.52; O 1.38 2.31 0.31; In -1.79 0.90 -1.95; O 2.90 -0.25 0.40; O 1.27 -2.65 -0.28; In 1.83 -1.13 2.18; O -1.35 2.76 -1.09; O -1.39 1.92 2.45", "H's_wavenumbers_cm⁻¹": [3473, 1042, 704], "trapped_electrons'_Kohn–Sham_level_eV": {"r²SCAN": 0.19, "HSE06": -0.33, "DD-PBE0": -0.99, "HISS": -0.71, "HSE06, relaxed": -0.49}, "formation_energy_eV": {"r²SCAN": 1.71, "HSE06": 1.5, "DD-PBE0": 1.19, "HISS": 1.3, "HSE06, relaxed": 1.46}, "of_which_the_images'_correction_in_r²SCAN_eV": 0.11, "to_add_for_a_free_energy_eV": {"for its H, against 0.05 bar of H₂": {"100 °C": 0.44}}, "relaxed_at_+1,_in_r²SCAN_at_the_lower_cutoff": {"over_the_form_given_at_+1_eV": 1.2, "film's_furthest_atom_from_its_first_place_Å": 0.77}}], "level_(+1/−1)_from_the_conduction_edge_eV": {"r²SCAN": 1.31, "HSE06": 1.16, "DD-PBE0": 0.84, "HISS": 0.81, "HSE06, relaxed": 1.14}, "that_level_with_each_form_at_−1_eV": {"searched as H⁻ on metal": {"r²SCAN": 1.31, "HSE06": 1.16, "DD-PBE0": 0.84, "HISS": 0.81, "HSE06, relaxed": 1.14}, "searched as a hydroxyl beside two trapped electrons": {"r²SCAN": 1.43, "HSE06": 1.27, "DD-PBE0": 0.97, "HISS": 1.05, "HSE06, relaxed": 1.25}}, "stable_charge_at_the_conduction_edge,_before_any_hop": {"r²SCAN": "+1", "HSE06": "+1", "DD-PBE0": "+1", "HISS": "+1", "HSE06, relaxed": "+1"}, "those_methods_agree_on_it": true, "notes": ["At charge 0, in relaxed HSE06, the electrons lie in the conduction band, so there is no value.", "At charge 0, the program warns of gap_may_close in relaxed HSE06.", "At charge 0, relaxing in HSE06 led to another structure, with a move of 2.1 Å, so that has no value.", "In the second form at −1, in r²SCAN, the highest filled level lies over the conduction edge or within 0.3 eV of it, so in a larger cell the band may take its electrons."], "note_on_the_runs": "A run of rough relaxations has up to four, with the time of all and the steps of the longest.", "run_times": ["rough r²SCAN relaxations of a search, in our DFT code, 56 runs (150 to 151 atoms): 49 to 999 s each on 4 vCPUs (AMD EPYC, Intel Xeon).", "relaxations with a learned potential, and not DFT, 2 runs (151 atoms): 6 s each on one shared H100.", "r²SCAN relaxation and single point, in our DFT code, 6 runs (150 to 151 atoms): 249 to 1,704 s each on 8 vCPUs (Intel Xeon).", "single points in HSE06, DD-PBE0, HISS, with the search for lower states, in our DFT code, 4 runs (150 to 151 atoms): 38 to 157 s each on one H100.", "HSE06 relaxation and single point, in our DFT code, 4 runs (150 to 151 atoms): 22 to 72 s each on one H100.", "r²SCAN force constants by finite differences, in our DFT code, 3 runs (151 atoms): 299 to 746 s each on 8 vCPUs (AMD EPYC, Intel Xeon).", "the molecule H₂ in each method, in our DFT code (2 atoms): 64 s on one H200.", "single points in HSE06, DD-PBE0, HISS, with the search for lower states, in our DFT code (151 atoms): 706 s on 16 vCPUs (AMD EPYC).", "HSE06 relaxation and single point, in our DFT code (151 atoms): 372 s on 16 vCPUs (Intel Xeon).", "single points in r²SCAN, HSE06, DD-PBE0, HISS, with the search for lower states, in our DFT code (150 atoms): 101 s on one H100.", "single points in HSE06, with the search for lower states, in our DFT code (150 atoms): 36 s on one H100."]}